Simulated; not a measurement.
{"film": "amorphous In–Ga–Zn oxide (In:Ga:Zn = 1:4:1)", "defect": "an oxygen vacancy", "series": "Oxygen vacancies in amorphous In–Ga–Zn oxide (In:Ga:Zn = 1:4:1), from site to site", "method": "Plane-wave PAW DFT in our DFT code, at the one k-point (¼, ¼, ¼) and at the film's own fixed lattice. r²SCAN found the structures, with the middle of a smooth cutoff at 330 eV in the searches and then at 540 eV. HSE06, DD-PBE0 and HISS are single points at those structures, at 510 eV. DD-PBE0 has 1/ε∞ = 0.294 of exact exchange, by the film's calculated ε∞, and HISS is a double range-separated hybrid. An even number of electrons was relaxed without spin, and then tested for a lower magnetic state in r²SCAN, but in the hybrids only at saddles with a narrow gap. \"HSE06, relaxed\" is no single point, but has each structure converged again in HSE06. At each charge DFT relaxed starting structures about the site, and for a full shell that stayed there a learned potential proposed more. The lowest form at the site was taken, which needn't be the lowest in the cell. Where hops were searched, it then settled, step by step, into any lower minimum that it reaches with its electrons kept, either over less than 0.2 eV or, if that minimum is no hop away, by a way no higher than its lowest hop. Values are for the settled form unless they say otherwise. A vacancy lies at that O site of the perfect film which is left over when all O are matched to those by the least movement, so it can move while trapped electrons stay on some of the same metals. An ionised one often settles at another site, and its main level then includes that move. Annealing, which wasn't done, would let an ionised one find lower sites and the glass close up further about it, and so raise its levels. A formation energy has the Fermi level at the conduction edge, counts O from ½O₂ and H from ½H₂ at rest, and has Kumagai and Oba's correction for a charge's images. A level (q/q′) is the Fermi level at which those charges tie. Levels are counted from the same method's conduction edge in the perfect cell, with its atoms at rest, so a negative one is in the gap and a positive one in the band. That edge is at Γ, from a 2×2×2 mesh. Electrons that spread over more than a quarter of the atoms are the band's, and give no value. Atoms' shares and charges, lengths and harmonic wavenumbers are r²SCAN's. A free energy adds the ideal gas and three modes for each atom that comes or goes, and no other change in the film's vibrations or edges. To see whether the glass itself had relaxed, each full shell's form was undone, with any missing O put back in the best of up to 25 holes. A form one hop away wasn't, and may include such a gain. It's the end of one of the lowest few hops, and others may end lower. In, Ga and Zn count as bonded to O within 2.65, 2.35 and 2.5 Å, and to H within 2.45, 2.2 and 2.25. A bond to O is broken or made if it passes that by 0.15 Å on both sides. Coordinates are in Å from the O, the vacant site, the H or the middle of two H.", "film's_making": "The film is modelled by 8 cubic, periodic and stoichiometric cells of 174 atoms, with no surface and no hydrogen of their own. A learned potential cooled each from a melt, at 10 K/ps from 1,900 to 700 K, at no pressure. r²SCAN relaxed the cells to zero pressure, though a cube keeps a shear stress of about 1 GPa, and aged them: it put a vacancy (neutral, and +2) or a proton at each O, or a hydride beside each metal atom, relaxed, undid that and relaxed again, and kept any form that was over 0.04 eV lower with no O–O or metal–metal bond. A wider search can still find lower ones. A sputtered or ALD film isn't made so, and its structure may differ.", "known_errors": "At 34 sites r²SCAN's search was repeated with twice the effort and another seed. Of their 60 forms, 49 kept their energy within 0.05 eV. Seven came out lower, by up to 0.4 eV (about 30% of r²SCAN's gap), and four higher, by up to 0.75. Forms in five compositions were relaxed again in cells eight times as large, in r²SCAN at the lower cutoff and with no new search. Some bare vacancies then gave their electrons to the band, and fell by 0.4 to 1.5 eV (30% of r²SCAN's gap or more), so the small cell can hold forms that a film wouldn't. They were all three neutral ones whose filled level lay within 0.3 eV of the conduction edge, three of 13 from there to 0.7, and seven of nine at +1 within 0.6, but none of 13 deeper forms. With electrons kept at the defect, 39 levels moved by 0.05 eV (root mean square; 4% of that gap), and 81 formation energies by 0.06, but 20 others, in which more than five atoms move over 0.5 Å, by 0.18 (15%). At the same structures, 16 r²SCAN levels differed in VASP by 0.04 eV, and 40 formation energies by 0.07 (root mean squares; 3 and 5% of the gap). From each method's conduction edge, 29 levels lay on average 0.57 eV higher in r²SCAN than in the RPA with G₀W₀'s edge, and 0.40 higher in HSE06 (19 and 14% of G₀W₀'s gap). DD-PBE0's and HISS's differed from the RPA's by 2 and 5% of it (root mean squares), though their gaps are 17% wider. Where the ionised vacancy barely stays at its site, how far it settles depends on the search. ", "lab_check": "We found no measured thermodynamic level or formation energy of this defect in an amorphous film, so those and their trends with composition are unchecked. In crystalline ZnO, each method makes the vacancy deep, with no stable +1 charge, as is observed. Its filled level's depth there was 32% (1.0 eV) less than its absorption peak's energy in HSE06, which misses our bar of 0.8 eV, and 9 to 11% less in DD-PBE0 and HISS. With no bar set, 53 neutral vacancies' filled levels in amorphous InGaZnO₄ were compared with the mean optical depths of states in two sorts of transistor, which were put down to vacancies only by comparison with DFT. On average HSE06's were 17 and 31% too shallow, DD-PBE0's 36 and 13% too deep, and HISS's within 15%. HSE06's gap of amorphous InGaZnO₄ is 21% under measured ones, and DD-PBE0's and HISS's are 8 to 9% over.", "cell": {"atoms": "In12 Ga48 Zn12 O102", "side_Å": 12.82, "film's_density_g/cm³": 5.53}, "site": "cell 2, site 112 (Ga3), an O that was chosen at random, apart from its cell's others", "that_O_in_the_perfect_film": {"its_metals_(and_how_many_O_each_has)": "Ga at 1.83 Å (4 O), Ga at 1.87 Å (5 O), Ga at 1.97 Å (6 O)", "Bader_charge_e": -1.33, "electron's_potential_energy_over_the_mean_at_O_eV": -0.14, "atoms_within_3.5_Å_xyz": "O 0.00 0.00 0.00; Ga -0.64 -0.57 1.62; Ga 0.95 1.41 -0.78; Ga -1.20 -0.74 -1.38; O -0.76 0.92 -2.22; O -1.58 -2.04 -0.06; O 2.46 0.95 0.36; O 0.31 0.66 2.79; O 0.37 3.00 0.04; O 0.12 -2.03 -2.25; O -2.44 -0.28 1.84; Ga 2.96 -0.92 0.18; Zn -0.20 2.43 1.95; O -3.07 0.12 -0.71; O 2.66 -1.12 -1.62; O -0.40 -2.20 2.47; O 1.74 1.76 -2.43; Zn 2.35 0.93 2.38"}, "cell's_gap_eV": {"r²SCAN": 1.83, "HSE06": 2.99, "DD-PBE0": 4.13, "HISS": 3.94, "HSE06, relaxed": 3.02}, "calculated_static_permittivity_in_the_correction": 11.9, "charges": [{"charge": "+2", "starting_structures": "31, of which 19 went to another place or bonding", "has_settled_at_another_O_site": {"its_metals_(and_how_many_O_each_has)": "Ga at 1.90 Å (6 O), Ga at 2.00 Å (6 O), In at 2.14 Å (5 O)", "Bader_charge_e": -1.33, "electron's_potential_energy_over_the_mean_at_O_eV": 0.46}, "from_the_chosen_site_Å": 2.58, "film's_change": {"furthest_move": "O by 2.35 Å", "move_over_0.5_Å": "1 O, 2 In and 1 Zn", "bonds_broken": "2 In–O, 1 Ga–O and 1 Zn–O", "bonds_made": "2 In–O, 1 Ga–O and 2 Zn–O"}, "atoms_within_3.5_Å_xyz": "Ga 0.47 1.32 -1.52; Ga -2.03 0.73 0.69; O 1.46 1.82 0.03; Ga 0.90 1.57 1.78; O -1.41 2.04 -0.62; O -1.80 -0.88 1.68; O 1.12 -0.15 2.43; O -2.53 -0.47 -0.83; O 1.67 -0.03 -2.18; O -0.92 1.76 1.90; O -0.52 -2.45 -1.25; O -0.90 0.54 -2.66; In 1.61 -1.97 -1.41; Ga -0.28 -1.36 2.58; Ga -1.58 -1.29 -2.28; O 2.00 -2.47 0.54", "formation_energy_eV": {"r²SCAN": 3.81, "HSE06": 3.99, "DD-PBE0": 4.98, "HISS": 4.98, "HSE06, relaxed": 4.06}, "of_which_the_images'_correction_in_r²SCAN_eV": 0.39, "a_lower_form_one_hop_away": {"hop": "the vacancy moves", "barrier_in_r²SCAN_eV": 0.61, "formation_energy_eV": {"r²SCAN": 3.71, "HSE06": 3.89, "DD-PBE0": 4.9, "HISS": 4.96, "HSE06, relaxed": 3.95}}, "formation_energy_at_the_chosen_site,_before_it_settles_eV": {"r²SCAN": 4.69, "HSE06": 4.93, "DD-PBE0": 5.96, "HISS": 6.08, "HSE06, relaxed": 4.99}}, {"charge": "+1", "starting_structures": "5, of which 2 gave electrons to the conduction band", "trapped_electrons": {"of_the_highest_filled_level": "Ga with 4 O has 29% (and gains 0.44 e), Ga with 4 O has 5% (and gains 0.09 e)", "closest_of_those_metals": "Ga–Ga at 3.68 Å, against 3.49 in the perfect film"}, "film's_change": {"furthest_move": "O by 0.41 Å", "bonds_made": "1 Zn–O"}, "trapped_electrons'_Kohn–Sham_level_eV": {"r²SCAN": -0.47, "HSE06": -0.92, "DD-PBE0": -1.87, "HISS": -1.38, "HSE06, relaxed": -1.08}, "formation_energy_eV": {"r²SCAN": 4.63, "HSE06": 4.72, "DD-PBE0": 5.3, "HISS": 5.54, "HSE06, relaxed": 4.75}, "of_which_the_images'_correction_in_r²SCAN_eV": 0.12}, {"charge": "0", "starting_structures": "38, of which 2 went to another place or bonding", "trapped_electrons": {"of_the_highest_filled_level": "Ga with 4 O has 25% (and gains 0.75 e), Ga with 4 O has 15% (and gains 0.43 e)", "closest_of_those_metals": "Ga–Ga at 2.96 Å, against 3.49 in the perfect film"}, "film's_change": {"furthest_move": "Ga by 0.32 Å"}, "atoms_within_3.5_Å_xyz": "Ga -0.53 -0.48 1.32; Ga 0.80 1.28 -0.67; Ga -1.33 -0.84 -1.62; O -0.80 0.87 -2.08; O -1.47 -1.93 -0.14; O 2.41 0.89 0.36; O 0.37 0.69 2.80; O -2.38 -0.21 1.74; O 0.36 2.99 0.07; O 0.12 -2.04 -2.33; Zn -0.23 2.41 1.98; Ga 2.97 -0.96 0.17; O -0.40 -2.10 2.37; O -3.14 0.11 -0.76; O 2.65 -1.15 -1.63; O 1.63 1.71 -2.36; Zn 2.35 0.91 2.39", "trapped_electrons'_Kohn–Sham_level_eV": {"r²SCAN": -1.02, "HSE06": -1.64, "DD-PBE0": -2.63, "HISS": -2.19, "HSE06, relaxed": -1.7}, "formation_energy_eV": {"r²SCAN": 4.41, "HSE06": 4.24, "DD-PBE0": 4.35, "HISS": 4.76, "HSE06, relaxed": 4.24}}], "level_(+2/0)_from_the_conduction_edge_eV": {"r²SCAN": 0.3, "HSE06": 0.12, "DD-PBE0": -0.32, "HISS": -0.11, "HSE06, relaxed": 0.09}, "that_level_with_the_lower_forms_one_hop_away_eV": {"r²SCAN": 0.35, "HSE06": 0.17, "DD-PBE0": -0.27, "HISS": -0.1, "HSE06, relaxed": 0.15}, "stable_charge_at_the_conduction_edge,_before_any_hop": {"r²SCAN": "+2", "HSE06": "+2", "DD-PBE0": "0", "HISS": "0", "HSE06, relaxed": "+2"}, "those_methods_agree_on_it": false, "levels_with_every_charge_at_the_chosen_site_eV": {"(+2/0)": {"r²SCAN": -0.14, "HSE06": -0.35, "DD-PBE0": -0.8, "HISS": -0.66, "HSE06, relaxed": -0.38}, "(+2/+1)": {"r²SCAN": -0.05, "HSE06": -0.21, "DD-PBE0": -0.66, "HISS": -0.53, "HSE06, relaxed": -0.24}, "(+1/0)": {"r²SCAN": -0.22, "HSE06": -0.48, "DD-PBE0": -0.94, "HISS": -0.78, "HSE06, relaxed": -0.52}}, "correlation_energy_U_there,_the_second_electron's_level_less_the_first's_eV": {"r²SCAN": -0.16, "HSE06": -0.27, "DD-PBE0": -0.28, "HISS": -0.25, "HSE06, relaxed": -0.27}, "notes": ["At charge +1, in r²SCAN, the highest filled level lies over the conduction edge or within 0.6 eV of it, so in a larger cell the band may take its electrons."], "note_on_the_runs": "A run of rough relaxations has up to four, with the time of all and the steps of the longest.", "run_times": ["rough r²SCAN relaxations of a search, in our DFT code, 21 runs (173 to 174 atoms): 53 to 480 s each on 8 vCPUs (AMD EPYC).", "relaxations with a learned potential, and not DFT, 2 runs (173 atoms): 4 to 6 s each on one shared H100.", "rough r²SCAN relaxations of a search, in our DFT code, 6 runs (173 to 174 atoms): 107 to 695 s each on 4 vCPUs (AMD EPYC, Intel Xeon).", "r²SCAN relaxation and single point, in our DFT code, 5 runs (173 to 174 atoms): 168 to 436 s each on 8 vCPUs (AMD EPYC, Intel Xeon).", "single points in HSE06, DD-PBE0, HISS, with the search for lower states, in our DFT code, 5 runs (173 to 174 atoms): 41 to 151 s each on one H100.", "HSE06 relaxation and single point, in our DFT code, 5 runs (173 to 174 atoms): 22 to 59 s each on one H100.", "the molecule O₂ in each method, in our DFT code (2 atoms): 68 s on one H200.", "r²SCAN force constants by finite differences, in our DFT code (174 atoms): 289 s on 8 vCPUs (Intel Xeon).", "single points in r²SCAN, HSE06, DD-PBE0, HISS, with the search for lower states, in our DFT code (174 atoms): 160 s on one H100.", "single points in HSE06, with the search for lower states, in our DFT code (174 atoms): 41 s on one H100."]}